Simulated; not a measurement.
{"formula": "KNa2NpO5", "space_group": "Immm", "property": "spin–orbit splittings at the band edges", "method": {"name": "r²SCAN with spin–orbit coupling", "program": "dft", "known_error": "In our tests on 11 semiconductors with no atom heavier than tellurium, r²SCAN's split-off energies were typically 5% under the measured ones (in Carrier and Wei, arXiv:cond-mat/0403409), while its gaps are usually too narrow, and its spin splittings have had only one test against measurement (Sakano et al., arXiv:1205.3005)."}, "notes": ["The bands, and so the gap, were made self-consistent with spin–orbit coupling, with no atom moved.", "The crystal has an inversion, which with time reversal keeps every level twofold, so no band's spins are split.", "Coordinates of k are in the reciprocal axes of the conventional cell.", "The remaining notes are on the crystal's structure and ground state.", "Where empty 5f levels set the gap, that in r²SCAN can be far narrower than a hybrid functional's, and we haven't tested it against measurement.", "With spin–orbit coupling a gap in r²SCAN is usually too narrow, so it needn't be nearer the real one than the gap without."], "values": {"r²SCAN_gap_without_the_coupling_eV": 1.37, "r²SCAN_gap_with_the_coupling_eV": 1.0, "valence_top_at": "near k = (0, 0.54, 0)", "conduction_bottom_at": "zone-boundary point k = (0.5, 0, 0.5)", "valence_spin_splitting_meV": 0, "valence_spin_splitting_coefficient_α_eV_Å": 0, "conduction_spin_splitting_meV": 0, "conduction_spin_splitting_coefficient_α_eV_Å": 0}, "structure": {"cell": {"a": 4.331, "b": 5.94, "c": 10.871}, "sites": [["K", "2a", 0, 0, 0], ["Na", "4j", 0.5, 0, 0.2763], ["Np", "2c", 0.5, 0.5, 0], ["O", "2d", 0.5, 0, 0.5], ["O", "8l", 0, 0.2266, 0.3723]], "relaxed_in": "r²SCAN", "starting_structure": "a calculated one from the Alexandria database"}, "ground_state": {"method": "r²SCAN", "program": "dft", "energy_above_hull_meV_per_atom": 39, "magnetic_order": "none"}, "notes_on_the_results": {"notes": ["Without the coupling, neither edge is a threefold level that lies clear of the other bands, so no split-off energy is given."]}, "run_times": {"this_property": ["r²SCAN+SOC single point with band energies (9 atoms, 72 k-points, with a search for the band edges over many further k-points): 59 s on 16 vCPUs (Intel Xeon)."]}}